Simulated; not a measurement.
{"formula": "Ba2RhTeO6", "space_group": "R-3m", "property": "orbital make-up of the electronic states", "method": {"name": "r²SCAN, with Löwdin's projections of the states", "program": "our DFT code", "known_error": "In our tests on 61 crystals, our DFT code and VASP agreed within 0.05 eV on a centre and 1 point on a share nine times in ten, but another choice of orbitals often changes a share by 10 to 60% of itself, and typically moves a centre by 0.1 eV, or by 0.3 for an early metal's d and 0.7 for a metal's p."}, "notes": ["Our DFT code projects the states on free atoms' orbitals, made orthogonal by Löwdin's method, and our own script averages over energy, so counts and shares are approximate.", "A shell's centre is the mean energy of the middle 80% of its filled states, over all its element's atoms, and its marks are the means around their 10% and 90% points. Its count includes its share of the bonds, so a formally empty shell has one too.", "What a shell has below the lowest energy that is counted, as in the 2s bands of N, O and F, is left out, so its count can be short.", "Energies are from the valence-band top, and states are counted down to −12 eV, or −17 for Ba 5p and Te 5s. A shell may have gaps between its marks, so its centre is a mean and needn't be a level. Weight in a distant band can pull a mark far out, and the centre too.", "The shares of the highest filled and the lowest empty state are means over any states that are degenerate with them. Those within 0.3 eV can differ, since a flatter band nearby can outweigh that state.", "The rest of the states lies in shells that aren't named, such as most elements' outer s, or in no orbital, as between the atoms. Most metals' empty p shells aren't projected on, so their neighbours' counts and shares take in part of that weight.", "The empty d shell of Ba is projected on for the shares, and not for the counts.", "The d shell of Ba is wide enough to take in part of the neighbours' states, so its weight in the filled states can be too high.", "These states are calculated without spin–orbit coupling, which would split Ba 5p and Te 5p."], "caution": "The crystal's structure or ground state is in some doubt; see the notes after the results.", "values": {"filled_shells": {"Ba 5p": {"electrons_per_atom": 5.9, "centre_eV": -13.03, "lower_mark_eV": -13.3, "upper_mark_eV": -12.3}, "Rh 4d": {"electrons_per_atom": 7.4, "centre_eV": -2.84, "lower_mark_eV": -6.5, "upper_mark_eV": -0.9}, "Te 5s": {"electrons_per_atom": 1.0, "centre_eV": -10.04, "lower_mark_eV": -12.1, "upper_mark_eV": -0.9}, "Te 5p": {"electrons_per_atom": 1.4, "centre_eV": -7.43, "lower_mark_eV": -7.9, "upper_mark_eV": -5.1}, "O 2p": {"electrons_per_atom": 5.0, "centre_eV": -4.5, "lower_mark_eV": -7.3, "upper_mark_eV": -2.3}}, "shares_within_0.3_eV_of_the_valence_band_top_percent": {"O 2p": 49, "Te 5s": 24, "Rh 4d": 11, "Te 5p": 1, "the rest": 15}, "shares_within_0.3_eV_of_the_conduction_band_bottom_percent": {"Rh 4d": 57, "O 2p": 22, "Te 5p": 8, "Ba 5d": 2, "the rest": 10}, "shares_of_the_highest_filled_state_percent": {"O 2p": 54, "Te 5s": 28, "Rh 4d": 2, "the rest": 15}, "shares_of_the_lowest_empty_state_percent": {"Rh 4d": 60, "O 2p": 18, "Te 5p": 10, "Ba 5d": 2, "the rest": 11}}, "structure": {"cell": {"a": 5.84, "c": 30.12}, "sites": [["Ba", "6c", 0, 0, 0.1207], ["Ba", "6c", 0, 0, 0.2915], ["Rh", "6c", 0, 0, 0.411], ["Te", "3a", 0, 0, 0], ["Te", "3b", 0, 0, 0.5], ["O", "18h", 0.152, 0.848, 0.4604], ["O", "18h", 0.1667, 0.8333, 0.0398]], "relaxed_in": "r²SCAN", "starting_structure": "a calculated one from the Alexandria database"}, "ground_state": {"method": "r²SCAN", "program": "our DFT code", "energy_above_hull_meV_per_atom": 87, "magnetic_order": "none"}, "notes_on_the_results": {"notes": ["The highest energy at which Ba 5p holds most of the states is −12.65 eV, and the next band begins 0.60 eV above that.", "The remaining notes are on the crystal's structure and ground state.", "In our tests on compounds of Rh, Ir, Pd, Pt or Au with oxygen or a halogen, so narrow a gap in r²SCAN was typically 45 to 65% narrower than HSE06's, which may itself be too wide."]}, "run_times": {"this_property": ["Our DFT code, r²SCAN single point with density of states, 2 runs (20 atoms, 6×6×6 k-mesh, 11×11×11 k-mesh for the density of states): 35 to 37 s each on 16 vCPUs (AMD EPYC).", "Of these, the runs added for the analysis of the shells (methods run: r²SCAN) used 9.9 vCPU-minutes.", "Of these, the runs added for the analysis of the band edges (methods run: r²SCAN) used 9.3 vCPU-minutes.", "A calculation may also rest on runs that weren't added for it."]}}